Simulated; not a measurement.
{"material": "amorphous In₅₉Zn₂₇Ga₁₄ oxide", "nominal_atomic_percent": {"Ga": 5.92, "In": 24.95, "O": 57.72, "Zn": 11.42}, "how_its_cells_were_made": "The learned potential PET-MAD-S 1.6 cooled 6 melts of about 100 atoms (starting temperature 2900 to 3500 K) at 64 to 210 K/ps, with its pressure corrected to DFT's, to 45% of their starting temperature, and then to 300 K in a few ps. VASP, in r²SCAN+rVV10 without spin, then relaxed each glass's atoms and volume at 0 K. Springs kept the hot anions from pairing. So fast a quench leaves more disorder than a real glass has, and the composition may really crystallise or unmix.", "cell": "Number 3 of 6. One cell's values scatter about the glass's.", "atoms_in_the_cell": {"Ga": 6, "In": 24, "O": 56, "Zn": 11}, "structure": {"method": "A learned potential's quench, last relaxed in r²SCAN+rVV10 by our DFT code.", "cubic_cell_side_angstrom": 10.748, "positions_angstrom": {"Ga": [[3.24, 7.51, 6.89], [1.24, 4.85, 0.89], [8.48, 8.89, 4.18], [3.96, 1.22, 8.46], [2.59, 2.67, 10.69], [8.86, 3.77, 0.36]], "In": [[8.79, 1.13, 2.66], [9.55, 6.08, 9.47], [4.85, 4.93, 6.25], [7.91, 3.61, 8.02], [2.98, 6.32, 9.66], [10.43, 0.68, 0.03], [4.7, 9.41, 10.26], [8.07, 8.86, 0.88], [7.41, 3.31, 4.38], [6.0, 0.07, 3.8], [6.24, 5.1, 1.34], [9.16, 0.75, 6.43], [10.59, 3.91, 5.31], [9.46, 9.09, 8.63], [3.59, 4.17, 3.23], [0.79, 3.09, 8.27], [2.29, 1.65, 5.55], [9.22, 5.95, 2.64], [5.98, 9.44, 6.95], [1.75, 6.61, 3.94], [5.81, 7.43, 4.34], [5.91, 2.0, 0.81], [0.98, 8.09, 1.0], [6.49, 6.91, 9.46]], "O": [[7.38, 1.37, 5.32], [7.66, 5.63, 8.36], [4.24, 2.32, 9.97], [6.24, 6.49, 6.11], [9.7, 7.2, 7.51], [8.51, 4.27, 6.0], [6.93, 3.44, 10.41], [3.71, 5.91, 7.67], [1.63, 7.64, 5.79], [3.49, 5.71, 4.74], [5.28, 3.49, 4.79], [0.45, 9.49, 10.33], [4.76, 9.13, 3.14], [4.82, 3.58, 1.67], [5.53, 0.63, 7.7], [6.72, 1.68, 2.71], [8.94, 2.0, 0.77], [1.66, 8.49, 2.92], [8.4, 7.79, 9.83], [8.24, 5.59, 0.53], [4.29, 8.59, 5.9], [6.8, 9.28, 5.02], [5.29, 8.33, 8.56], [0.09, 0.65, 2.15], [9.61, 2.58, 3.89], [0.74, 4.72, 7.05], [0.16, 2.06, 6.43], [7.94, 9.95, 7.49], [9.75, 3.98, 9.39], [8.11, 7.12, 4.16], [5.0, 5.63, 10.26], [8.71, 10.37, 10.26], [2.09, 3.06, 1.61], [0.15, 10.17, 7.59], [5.24, 6.3, 2.7], [1.83, 3.19, 4.26], [1.77, 10.5, 4.91], [6.05, 0.2, 10.61], [1.18, 1.77, 9.84], [5.77, 3.47, 7.55], [10.67, 5.66, 4.16], [0.68, 6.39, 10.54], [3.18, 8.01, 0.28], [2.84, 2.24, 7.45], [6.1, 8.1, 0.57], [3.25, 10.5, 9.26], [2.33, 5.73, 2.1], [9.72, 7.9, 1.89], [10.36, 4.28, 1.55], [8.56, 1.71, 8.21], [2.15, 4.36, 9.98], [9.83, 9.92, 4.85], [2.06, 7.77, 8.34], [7.91, 9.95, 2.71], [4.34, 0.76, 4.96], [7.68, 4.51, 2.78]], "Zn": [[5.56, 1.91, 6.15], [8.17, 6.25, 6.38], [7.32, 0.52, 9.09], [3.43, 9.68, 4.46], [0.64, 9.28, 5.99], [5.24, 3.95, 9.34], [0.73, 6.58, 7.19], [1.65, 9.66, 8.81], [0.62, 10.06, 3.38], [0.53, 2.66, 2.71], [4.36, 7.7, 1.77]]}}, "density": {"method": "The volume that VASP's r²SCAN+rVV10 gave after the learned potential's quench.", "known_error": "It was 4% from the measured density (root mean square) in 45 oxide glasses and dense films.", "g_per_cm3": 6.4}, "thermal_conductivity": {"method": "Calculated by the harmonic theory of Allen and Feldman, in r²SCAN+rVV10 without spin, by our plane-wave PAW DFT code. That relaxed the cell's atoms again at its volume, to 0.003 eV/Å, and found its force constants by perturbation theory, at 500 eV and Γ. They were interpolated to 4×4×4 wavevectors, with the long-ranged forces of the Born charges. A mode's diffusivity sums its couplings to the others by the heat flux, and we gave that sum's delta function a Gaussian's standard deviation of 1 meV, which is four spacings of the lower half of the modes. The modes have Bose–Einstein statistics, and the structure is frozen at every temperature. Anharmonicity, the long free paths of sound waves, any electrons' heat and a film's interfaces are left out.", "known_error": "It usually reads low, and it failed its check on films. For about 55 bulk oxide glasses at room temperature, it gave a median 0.8 of the measured value, and 0.65 to 1.1 for eight in ten. About a quarter of those were measured as diffusivities, which we multiplied by our own heat capacities. For 19 oxide and nitride films the median was 0.8 too, but that range was 0.5 to 1.6, and it predicted the changes between one laboratory's films no better than assuming none. In–Zn and In–Ga–Zn oxides read 0.45 to 0.75, and no oxide of Hf or Zr could be checked. Other temperatures are nearly unchecked, and the cold values can be much lower still, as Si₃N₄'s was at 100 K.", "at_300_k_w_per_m_k": 0.757, "along_x_y_and_z_at_300_k_w_per_m_k": [0.749, 0.746, 0.774], "by_temperature_w_per_m_k": {"100 K": 0.445, "150 K": 0.574, "200 K": 0.66, "250 K": 0.718, "300 K": 0.757, "400 K": 0.803, "500 K": 0.828, "600 K": 0.842}}, "dielectric_response": {"method": "Perturbation theory in r²SCAN+rVV10 by our DFT code, on a shifted 2×2×2 mesh, with the ions' part from the harmonic modes at Γ. One soft mode can dominate that part in a cell.", "known_error": "These weren't themselves checked against measurements. In 356 oxide cells both constants were a median 2% above those of a method in VASP, whose static constant erred by about 25% against measured oxides. That one was 1.6 to 1.8 times too high for five of nine films with much La or Zr, and only 0.4 to 0.6 of the four highest measured constants, those of Nb₂O₅, SrTa₂O₆, LaLuO₃ and a bismuth borate.", "electronic_dielectric_constant": 4.38, "static_dielectric_constant": 15.9, "mean_born_charges_e": {"Ga": 2.87, "In": 3.24, "O": -2.12, "Zn": 2.15}}, "notes_on_the_results": {"remarks": ["1 of the 6 melts showed Bragg peaks at first, and ended amorphous only when cooled again, faster."]}, "run_times": ["r²SCAN+rVV10 relaxation, perturbation theory with a field and Allen–Feldman sums in our DFT code (97 atoms): 754 s on 16 vCPUs (AMD EPYC)."]}